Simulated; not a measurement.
{"formula": "YSc(BO3)2", "space_group": "R-3", "property": "effective masses", "method": {"name": "r²SCAN without spin–orbit coupling or phonons, as the bare bands' conductivity masses, averaged over each edge's carriers at 300 K", "program": "The DFT code and BoltzTraP2 26.3.1", "known_error": "In our tests against HSE06 with spin–orbit coupling, r²SCAN's mean masses were 8% off for the electrons of 12 semiconductors and 13% off for the holes of nine, which were mostly too light."}, "notes": ["A carrier's mass is the harmonic mean over directions.", "The distance to the next band is the least at one k-point, among the states within 0.1 eV of the edge.", "Coordinates of k are in the reciprocal axes of the conventional cell.", "The remaining notes are on the crystal's structure and ground state.", "The gap in r²SCAN is typically 20 to 30% too narrow, by our tests."], "values": {"electron_mass_mₑ": 2.0, "electron_masses_by_direction_mₑ": {"in the ab plane": 1.9, "along c": 2.2}, "electron_density_of_states_mass_mₑ": 3.9, "effective_density_of_conduction_states_at_300_K_per_cm3": 1.9e+20, "conduction_bottom_at": "zone-boundary point k = (0, 0.5, 1)", "distance_to_the_next_conduction_band_eV": 0.32, "hole_mass_mₑ": 2.2, "hole_masses_by_direction_mₑ": {"in the ab plane": 1.9, "along c": 3.4}, "hole_density_of_states_mass_mₑ": 5.5, "effective_density_of_valence_states_at_300_K_per_cm3": 3.3e+20, "valence_top_at": "zone-boundary point k = (0, 0.5, 1)", "distance_to_the_next_valence_band_eV": 0.17}, "structure": {"cell": {"a": 4.869, "c": 15.94}, "sites": [["Y", "3a", 0, 0, 0], ["Sc", "3b", 0, 0, 0.5], ["B", "6c", 0, 0, 0.245], ["O", "18f", 0.0194, 0.292, 0.2463]], "relaxed_in": "r²SCAN", "starting_structure": "a calculated one from the Materials Project"}, "ground_state": {"method": "r²SCAN", "program": "dft", "energy_above_hull_meV_per_atom": 11, "magnetic_order": "none"}, "run_times": {"this_property": ["r²SCAN single point with band energies (10 atoms, 98 k-points, bands at 114 k-points): 13 s on 4 vCPUs (AMD EPYC).", "r²SCAN single point with band energies, 4 runs (10 atoms, 98 k-points): from 6 s (bands at 273 k-points) to 8 s (bands at 320 k-points) on 16 vCPUs (AMD EPYC), summing to 30 s.", "BoltzTraP2, band interpolation and Boltzmann transport (10 atoms, 5 bands, 639 irreducible k-points): 11 s on 4 vCPUs (AMD EPYC).", "Together these used 9.6 vCPU-minutes."]}}